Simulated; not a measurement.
{"formula": "RbBS3", "space_group": "P2_1/c", "property": "large polarons", "method": {"name": "r²SCAN, by Fröhlich's model and Feynman's solution of it, from the band masses, the Born charges and the vibrations at Γ", "program": "dft", "known_error": "In our tests on six simple semiconductors and halides, the electrons' coupling lay within 20% of the value that follows from measurements in five (listed by Devreese, arXiv:cond-mat/0004497) and was half of it in CuCl (whose measured phonon we took from memory), and holes, edges of d or f bands and compounds of Pb, Bi or Po weren't tested."}, "notes": ["Masses are in electron masses, at the polar phonons' energy from each band edge, and α is the Fröhlich coupling. The model leaves out short-range forces, which can trap a carrier whatever its α.", "Here k is in the reciprocal vectors of the cell that is given.", "The remaining notes are on the crystal's structure and ground state.", "The gap in r²SCAN is typically 20 to 30% too narrow, by our tests."], "values": {"electron_frohlich_coupling": 5.27, "electron_polaron_binding_meV": 87, "electron_polaron_mass_m_e": 8.0, "hole_frohlich_coupling": 5.18, "hole_polaron_binding_meV": 86, "hole_polaron_mass_m_e": 7.3, "mean_longitudinal_polar_phonon_meV": 15}, "structure": {"cell": {"a": 7.128, "b": 11.925, "c": 5.83, "beta": 105.04}, "sites": [["Rb", "4e", 0.2412, 0.0802, 0.2976], ["B", "4e", 0.2084, 0.7317, 0.1839], ["S", "4e", 0.0557, 0.6962, 0.8731], ["S", "4e", 0.31, 0.5972, 0.348], ["S", "4e", 0.4337, 0.6772, 0.6689]], "relaxed_in": "r²SCAN", "starting_structure": "a measured one from the Crystallography Open Database"}, "ground_state": {"method": "r²SCAN", "program": "dft", "energy_above_hull_meV_per_atom": 0, "magnetic_order": "none"}, "notes_on_the_results": {"notes": ["ε∞ is 3.72 and ε₀ is 7.05, and 1/ε∞ − 1/ε₀, as a mean over directions, is 0.127. The longitudinal polar modes that screen most lie between 8 and 80 meV. One mean stands for them only roughly.", "Electrons, at a point near k = (0.15, 0.01, 0.34): the conductivity mass is 1.6, and α uses ⟨√m⟩² = 1.7. Summed over the polar modes, α is 5.27, and with a mean phonon of 15 meV the length √(ħ/2mω) is 12.3 Å. The polaron is bound by 86.9 meV, and its mass is 8.0.", "Holes, at a point near k = (0.06, 0.06, −0.14): the conductivity mass is 1.6, and α uses ⟨√m⟩² = 1.6. Summed over the polar modes, α is 5.18, and with a mean phonon of 15 meV the length √(ħ/2mω) is 12.2 Å. The polaron is bound by 86.5 meV, and its mass is 7.3."]}, "run_times": {"this_property": ["r²SCAN DFPT Γ-point phonons, permittivity and Born charges with their ground state (20 atoms, 40 k-points, further k-points of its own for the field's response): 43 s on 16 vCPUs (AMD EPYC).", "r²SCAN single point with band energies, 2 runs (20 atoms, 24 k-points, bands at 393 k-points): 29 to 35 s each on 16 vCPUs (Intel Xeon).", "r²SCAN single point with band energies, 4 runs (20 atoms, 24 k-points): from 14 s (bands at 1 k-point) to 17 s (bands at 10 k-points) on 4 vCPUs (Intel Xeon), summing to 62 s.", "Together these used 33 vCPU-minutes."]}}